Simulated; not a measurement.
{"formula": "CsDyS4", "space_group": "P4/nbm", "property": "point defect", "of": {"defect": "O on S's site"}, "method": {"name": "r²SCAN+rVV10 supercell at one k-point, searched from several starting structures in PBEsol, corrected for its size, and set against HSE06's band edges", "program": "VASP 6.6.1, with our DFT code for the band edges and the permittivity, and pydefect 0.10.1 for the correction"}, "notes": ["Charges from +2 to −2 were calculated, in a supercell of 48 atoms whose images lie 11.9 Å apart. There, at one mean-value k-point, away from Γ, VASP relaxed 15 defect structures with PBEsol, and then, with r²SCAN+rVV10, the best at each charge that the defect held. A relaxation stops, often at its first step in the second functional, once it is predicted to gain under 4 meV more in the first or 8 meV in the second, and that gain is counted. One that runs out of steps may have up to 50 meV left. The size correction (after Kumagai and Oba) uses a static permittivity of 7.0 to 10.0 by axis.", "An electron that might trap itself beside it wasn't sought. Only the nearest neighbours are listed, so longer bonds may be left out.", "The remaining notes are on the crystal's structure and ground state.", "Dy is calculated as trivalent, with its 4f electrons held in the core, so their moment and levels are left out. Its PAW file is pslibrary's, regenerated with an added f projector that was set by agreement with VASP.", "The gap in r²SCAN+rVV10 is typically 20 to 30% too narrow, by our tests."], "caution": "Some of these results are doubtful; see the notes after them.", "values": {"host_band_gap_eV": 1.99, "stable_charges": [0, -2], "further_charges_may_be_stable": true, "transition_levels": [{"charges": "0/-2", "above_valence_band_eV": 0.91, "below_conduction_band_eV": 1.09}], "formation_energy_with_fermi_level_at_valence_band_top_eV": {"0": 1.86, "-2": 3.67}, "formation_energy_with_fermi_level_in_mid_gap_eV": 1.67, "growth_for_these_energies": {"favours_the_defect": "most", "chemical_potentials_from_elements_at_0_K_eV": {"O": -2.97, "S": -0.07}, "in_equilibrium_with": ["solid Cs₂S₅ from the Materials Project", "solid Dy₆S₁₁ (structure by analogy)", "solid CsDyS₂ from the Materials Project", "solid Dy₂O₂S from the Materials Project"]}}, "structure": {"origin_choice": 2, "cell": {"a": 5.931, "c": 8.568}, "sites": [["Cs", "2a", 0.25, 0.25, 0], ["Dy", "2b", 0.25, 0.25, 0.5], ["S", "8m", 0.1245, 0.8755, 0.3125]], "relaxed_in": "r²SCAN+rVV10", "starting_structure": "a calculated one from the Alexandria database"}, "ground_state": {"method": "r²SCAN+rVV10", "program": "our DFT code", "energy_above_hull_meV_per_atom": 2, "magnetic_order_without_4f_moments": "none"}, "notes_on_the_results": {"notes": ["Aligned by the mean electrostatic potential, HSE06's valence-band top lies 0.34 eV below r²SCAN+rVV10's, and its conduction-band bottom 0.28 eV above r²SCAN+rVV10's, whose gap is 1.37 eV with the supercell's settings. The 4f electrons of Dy are held in the core, so any band edge, level or trapping that they would bring is left out. Unless it is said below, a deep level stays put while those edges move, so its depth changes by that edge's shift.", "The level (0/−2) is where those two charges cross, but the charge −1 may be stable between them, since its hole might trap itself in so polar a crystal, and no distortion that would trap it was calculated. The charge of 0 may not be stable at all, since the state at a charge of −1 may lie lower.", "At a charge of 0, it has 1 S at 1.70 Å, where S had 1 S at 2.11 Å, and lies 0.6 Å off the site. At a charge of −2, it has 2 Dy at 2.05 Å, where S had 1 S at 2.11 Å (of which 1 S is now 2.99 Å away), and lies 0.9 Å off the site.", "These energies put the crystal 2 meV per atom above its competing phases of other formulas, which is within the functional's error, so it is taken as level with them, which narrows the chemical potentials' range or fixes them.", "These further numbers aren't settled. A state at a charge of −1 isn't counted, since a carrier might trap itself more deeply. If it is counted, then by r²SCAN+rVV10's own states, at 0, −1 and −2, the metastable (−1/−2) lies 0.71 eV above the valence-band top.", "O₂ is taken as no richer than at 1000 K and 1 bar, and all else is at 0 K. With the Fermi level less than 0.16 eV below the conduction-band bottom its energy is below zero, so it would form until it had pushed the Fermi level back."], "on_the_method": {"known_error": "This sort of defect wasn't checked systematically, but donors' levels deeper than 0.1 eV were 0.4 eV from measured ones on average, and anion vacancies' 0.6 eV; formation energies were 0.5 eV off for Schottky and Frenkel pairs, nearly all in halides, and a like calculation of neutral oxygen vacancies was 0.8 eV off."}}, "run_times": {"this_property": ["Our DFT code, r²SCAN single point, 2 runs (12 atoms): 5 s (36 k-points) and 10 s (150 k-points) on 4 vCPUs (AMD EPYC).", "Our DFT code, r²SCAN single point with band energies (12 atoms, 36 k-points, bands at 65 k-points): 7 s on 16 vCPUs (AMD EPYC).", "Our DFT code, r²SCAN single point with band energies, 2 runs (12 atoms): 7 s (36 k-points, bands at 17 k-points) and 8 s (64 k-points, bands at 4 k-points) on 4 vCPUs (AMD EPYC).", "Our DFT code, HSE06 single point with band energies (12 atoms, 64 k-points, bands at 1 k-point): 84 s on 16 vCPUs (AMD EPYC).", "Our DFT code, r²SCAN DFPT Γ-point phonons, permittivity and Born charges with their ground state (12 atoms, 64 k-points, 64-point k-mesh for the field's response in a reduced basis, 672-point k-mesh for the sum of the electric susceptibility): 3.4 min on 16 vCPUs (AMD EPYC).", "pydefect, finite-size charge corrections, 14 runs: 1 to 3 s each on 4 vCPUs (AMD EPYC), summing to 38 s.", "Its runs, timed or not, include those on the perfect crystal, and any on an element, but not those behind its hull of competing phases."]}}